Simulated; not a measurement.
{"material": "amorphous La₀.₉Zr₀.₁O₁.₁₃N₀.₂₈ on GaN", "family": "amorphous insulators on GaN and silicon carbide", "design": {"channel": "GaN", "host": "La", "guest": "Zr", "share": 0.1, "nitrogen": 0.2}, "what": "one periodic stack of amorphous La₀.₉Zr₀.₁O₁.₁₃N₀.₂₈ and GaN(0001), with two interfaces", "formula": "Ga120La37Zr4H18N133O53", "method": "Quenched from the melt with the learned potential PET-MAD, and partly relaxed in r²SCAN with the channel's inner planes held. The barriers use this stack's line-up, HSE06 edges for the channel, and dielectric-dependent PBE0 edges for the vibrating glass. The channel is two mirrored halves, whose backs are capped with hydrogen and face each other across a gap.", "check_against_measurements": {"summary": "Barriers for holes were compared with 18 photoemission values from three groups, mostly of simple oxides on GaN. A change of insulator within one group's values was 0.63 eV off, against 1.03 eV for predicting no change, but among the metal oxides alone it was hardly better than predicting no change. Barriers for electrons failed the same check (1.6 eV off, no better than no change), and oxynitrides, the interface's own dipole and the other properties are unchecked.", "properties": {"barrier for holes": {"bar": "missed, with an error in a change of 0.63 eV, where 0.5 was allowed and predicting no change gives 1.03", "least_change_taken_as_resolved": "0.65 eV"}}, "failed": {"barrier for electrons": "an error in a change of 1.63 eV, against a bar of 0.50 and 1.60 for predicting no change"}}, "known_limit": "Against 12 measured cases on GaN and SiC, ten of this method's conduction edges were within about 0.8 eV, as often high as low. MgO's was about 3 eV too low, and that of an oxide of Al and Ti 1.5 eV too high. So a change in the barrier for electrons between insulators was no better than predicting none.", "caveats": ["By our own rule, a cell is partly crystallised if its cations' strongest Bragg peak is over half a perfect crystal's. Glassy ones have 0.15 to 0.4 of it, and some lie between.", "The hybrid's gaps of these glasses can miss those of real films by about 2 eV either way. Silica's is 9.9 eV against a measured 8.9 (Afanas'ev and Stesmans, 2000), and MgO's barriers on GaN are 2.3 eV for holes and 0.1 for electrons, against a measured 1.2 and 2.8 (Supardan and colleagues, 2019)."], "against_photoemission": "This very pair wasn't compared. In the check's La₂O₃ on GaN, the barrier for holes is 0.97 eV below one group's measured value. Nitrogen moves the valence edge, and this design may miss by another amount.", "quench_ps": 13.8, "partly_crystallised": false, "strongest_bragg_peak_of_the_cations": 0.366, "barriers_ev": {"electrons": 1.411, "holes": -0.928}, "r2scan_gap_at_one_k_point_ev": 0.914, "largest_force_left_ev_angstrom": 0.036, "structure_from_learned_potential": {"lattice_angstrom": [[9.567, 5.524, 0.0], [-9.567, 5.524, 0.0], [0.0, 0.0, 48.879]], "sites_fractional": [["Ga", 0.9789, 0.4774, 0.5741], ["Ga", 0.1636, 0.8297, 0.5769], ["Ga", 0.9848, 0.9937, 0.5779], ["Ga", 0.1577, 0.3268, 0.5748], ["Ga", 0.3423, 0.6606, 0.5753], ["Ga", 0.3422, 0.1759, 0.5766], ["Ga", 0.5037, 0.5201, 0.5743], ["Ga", 0.6438, 0.8177, 0.5751], ["Ga", 0.4916, 0.9997, 0.5638], ["Ga", 0.6849, 0.3389, 0.5713], ["Ga", 0.835, 0.6605, 0.5775], ["Ga", 0.8235, 0.1786, 0.5713], ["N", 0.1636, 0.6562, 0.5655], ["N", 0.325, 0.001, 0.5612], ["N", 0.1631, 0.1605, 0.564], ["N", 0.3265, 0.49, 0.5604], ["N", 0.4913, 0.8333, 0.5588], ["N", 0.5105, 0.346, 0.5637], ["N", 0.6753, 0.6724, 0.5607], ["N", 0.8173, 0.9983, 0.5642], ["N", 0.6548, 0.163, 0.5567], ["N", 0.8382, 0.5091, 0.5579], ["N", 0.998, 0.8331, 0.5634], ["N", 0.0004, 0.3281, 0.5583], ["Ga", 0.166, 0.6648, 0.5226], ["Ga", 0.3287, 0.0, 0.5202], ["Ga", 0.1654, 0.1655, 0.5225], ["Ga", 0.3319, 0.4979, 0.5207], ["Ga", 0.4996, 0.8313, 0.519], ["Ga", 0.5013, 0.3354, 0.5219], ["Ga", 0.6691, 0.6669, 0.521], ["Ga", 0.8317, 0.9993, 0.5221], ["Ga", 0.6672, 0.1677, 0.5178], ["Ga", 0.8348, 0.5027, 0.5195], ["Ga", 0.9987, 0.8327, 0.5226], ["Ga", 0.0015, 0.3339, 0.5196], ["N", 0.0, 0.5, 0.5078], ["N", 0.1667, 0.8333, 0.5078], ["N", 0.0, 0.0, 0.5078], ["N", 0.1667, 0.3333, 0.5078], ["N", 0.3333, 0.6667, 0.5078], ["N", 0.3333, 0.1667, 0.5078], ["N", 0.5, 0.5, 0.5078], ["N", 0.6667, 0.8333, 0.5078], ["N", 0.5, 0.0, 0.5078], ["N", 0.6667, 0.3333, 0.5078], ["N", 0.8333, 0.6667, 0.5078], ["N", 0.8333, 0.1667, 0.5078], ["Ga", 0.0, 0.5, 0.4678], ["Ga", 0.1667, 0.8333, 0.4678], ["Ga", 0.0, 0.0, 0.4678], ["Ga", 0.1667, 0.3333, 0.4678], ["Ga", 0.3333, 0.6667, 0.4678], ["Ga", 0.3333, 0.1667, 0.4678], ["Ga", 0.5, 0.5, 0.4678], ["Ga", 0.6667, 0.8333, 0.4678], ["Ga", 0.5, 0.0, 0.4678], ["Ga", 0.6667, 0.3333, 0.4678], ["Ga", 0.8333, 0.6667, 0.4678], ["Ga", 0.8333, 0.1667, 0.4678], ["N", 0.1667, 0.6667, 0.4547], ["N", 0.3333, 1.0, 0.4547], ["N", 0.1667, 0.1667, 0.4547], ["N", 0.3333, 0.5, 0.4547], ["N", 0.5, 0.8333, 0.4547], ["N", 0.5, 0.3333, 0.4547], ["N", 0.6667, 0.6667, 0.4547], ["N", 0.8333, 1.0, 0.4547], ["N", 0.6667, 0.1667, 0.4547], ["N", 0.8333, 0.5, 0.4547], ["N", 0.0, 0.8333, 0.4547], ["N", 1.0, 0.3333, 0.4547], ["Ga", 0.1667, 0.6667, 0.4146], ["Ga", 0.3333, 1.0, 0.4146], ["Ga", 0.1667, 0.1667, 0.4146], ["Ga", 0.3333, 0.5, 0.4146], ["Ga", 0.5, 0.8333, 0.4146], ["Ga", 0.5, 0.3333, 0.4146], ["Ga", 0.6667, 0.6667, 0.4146], ["Ga", 0.8333, 1.0, 0.4146], ["Ga", 0.6667, 0.1667, 0.4146], ["Ga", 0.8333, 0.5, 0.4146], ["Ga", 0.0, 0.8333, 0.4146], ["Ga", 1.0, 0.3333, 0.4146], ["N", 0.0, 0.5, 0.4015], ["N", 0.1667, 0.8333, 0.4015], ["N", 0.0, 0.0, 0.4015], ["N", 0.1667, 0.3333, 0.4015], ["N", 0.3333, 0.6667, 0.4015], ["N", 0.3333, 0.1667, 0.4015], ["N", 0.5, 0.5, 0.4015], ["N", 0.6667, 0.8333, 0.4015], ["N", 0.5, 0.0, 0.4015], ["N", 0.6667, 0.3333, 0.4015], ["N", 0.8333, 0.6667, 0.4015], ["N", 0.8333, 0.1667, 0.4015], ["Ga", 0.0, 0.5, 0.3615], ["Ga", 0.1667, 0.8333, 0.3615], ["Ga", 0.0, 0.0, 0.3615], ["Ga", 0.1667, 0.3333, 0.3615], ["Ga", 0.3333, 0.6667, 0.3615], ["Ga", 0.3333, 0.1667, 0.3615], ["Ga", 0.5, 0.5, 0.3615], ["Ga", 0.6667, 0.8333, 0.3615], ["Ga", 0.5, 0.0, 0.3615], ["Ga", 0.6667, 0.3333, 0.3615], ["Ga", 0.8333, 0.6667, 0.3615], ["Ga", 0.8333, 0.1667, 0.3615], ["N", 0.1667, 0.6667, 0.3484], ["N", 0.3333, 1.0, 0.3484], ["N", 0.1667, 0.1667, 0.3484], ["N", 0.3333, 0.5, 0.3484], ["N", 0.5, 0.8333, 0.3484], ["N", 0.5, 0.3333, 0.3484], ["N", 0.6667, 0.6667, 0.3484], ["N", 0.8333, 1.0, 0.3484], ["N", 0.6667, 0.1667, 0.3484], ["N", 0.8333, 0.5, 0.3484], ["N", 0.0, 0.8333, 0.3484], ["N", 1.0, 0.3333, 0.3484], ["H", 0.3333, 1.0, 0.3275], ["H", 0.1667, 0.1667, 0.3275], ["H", 0.3333, 0.5, 0.3275], ["H", 0.5, 0.8333, 0.3275], ["H", 0.6667, 0.6667, 0.3275], ["H", 0.6667, 0.1667, 0.3275], ["H", 0.8333, 0.5, 0.3275], ["H", 0.0, 0.8333, 0.3275], ["H", 1.0, 0.3333, 0.3275], ["Ga", 0.0143, 0.4986, 0.9954], ["Ga", 0.1741, 0.839, 0.9964], ["Ga", 0.9979, 0.019, 0.9951], ["Ga", 0.1759, 0.3349, 0.0028], ["Ga", 0.3363, 0.668, 0.008], ["Ga", 0.334, 0.1624, 0.0027], ["Ga", 0.5075, 0.5033, 0.9994], ["Ga", 0.6685, 0.829, 0.0011], ["Ga", 0.5028, 0.999, 0.9999], ["Ga", 0.6663, 0.333, 0.0097], ["Ga", 0.8379, 0.6703, 0.997], ["Ga", 0.8347, 0.1735, 0.0012], ["N", 0.1676, 0.6689, 0.0118], ["N", 0.3363, 0.9957, 0.0137], ["N", 0.168, 0.1648, 0.014], ["N", 0.3427, 0.5043, 0.0143], ["N", 0.5037, 0.8343, 0.014], ["N", 0.4998, 0.3352, 0.0145], ["N", 0.6733, 0.6653, 0.0135], ["N", 0.8295, 0.0025, 0.0131], ["N", 0.6647, 0.1649, 0.0148], ["N", 0.8411, 0.5004, 0.0108], ["N", 0.0046, 0.8424, 0.009], ["N", 0.0067, 0.3358, 0.0135], ["Ga", 0.1643, 0.6673, 0.0532], ["Ga", 0.3331, 0.9982, 0.0532], ["Ga", 0.1651, 0.1646, 0.0535], ["Ga", 0.3346, 0.499, 0.0546], ["Ga", 0.5026, 0.8354, 0.0543], ["Ga", 0.4976, 0.3337, 0.0547], ["Ga", 0.668, 0.6663, 0.0531], ["Ga", 0.8342, 0.0003, 0.0529], ["Ga", 0.6664, 0.1639, 0.0548], ["Ga", 0.8379, 0.5039, 0.053], ["Ga", 0.0012, 0.8363, 0.0509], ["Ga", 0.0006, 0.3342, 0.0532], ["N", 0.0, 0.5, 0.0662], ["N", 0.1667, 0.8333, 0.0662], ["N", 0.0, 0.0, 0.0662], ["N", 0.1667, 0.3333, 0.0662], ["N", 0.3333, 0.6667, 0.0662], ["N", 0.3333, 0.1667, 0.0662], ["N", 0.5, 0.5, 0.0662], ["N", 0.6667, 0.8333, 0.0662], ["N", 0.5, 0.0, 0.0662], ["N", 0.6667, 0.3333, 0.0662], ["N", 0.8333, 0.6667, 0.0662], ["N", 0.8333, 0.1667, 0.0662], ["Ga", 0.0, 0.5, 0.1063], ["Ga", 0.1667, 0.8333, 0.1063], ["Ga", 0.0, 0.0, 0.1063], ["Ga", 0.1667, 0.3333, 0.1063], ["Ga", 0.3333, 0.6667, 0.1063], ["Ga", 0.3333, 0.1667, 0.1063], ["Ga", 0.5, 0.5, 0.1063], ["Ga", 0.6667, 0.8333, 0.1063], ["Ga", 0.5, 0.0, 0.1063], ["Ga", 0.6667, 0.3333, 0.1063], ["Ga", 0.8333, 0.6667, 0.1063], ["Ga", 0.8333, 0.1667, 0.1063], ["N", 0.1667, 0.6667, 0.1194], ["N", 0.3333, 1.0, 0.1194], ["N", 0.1667, 0.1667, 0.1194], ["N", 0.3333, 0.5, 0.1194], ["N", 0.5, 0.8333, 0.1194], ["N", 0.5, 0.3333, 0.1194], ["N", 0.6667, 0.6667, 0.1194], ["N", 0.8333, 1.0, 0.1194], ["N", 0.6667, 0.1667, 0.1194], ["N", 0.8333, 0.5, 0.1194], ["N", 0.0, 0.8333, 0.1194], ["N", 1.0, 0.3333, 0.1194], ["Ga", 0.1667, 0.6667, 0.1594], ["Ga", 0.3333, 1.0, 0.1594], ["Ga", 0.1667, 0.1667, 0.1594], ["Ga", 0.3333, 0.5, 0.1594], ["Ga", 0.5, 0.8333, 0.1594], ["Ga", 0.5, 0.3333, 0.1594], ["Ga", 0.6667, 0.6667, 0.1594], ["Ga", 0.8333, 1.0, 0.1594], ["Ga", 0.6667, 0.1667, 0.1594], ["Ga", 0.8333, 0.5, 0.1594], ["Ga", 0.0, 0.8333, 0.1594], ["Ga", 1.0, 0.3333, 0.1594], ["N", 0.0, 0.5, 0.1725], ["N", 0.1667, 0.8333, 0.1725], ["N", 0.0, 0.0, 0.1725], ["N", 0.1667, 0.3333, 0.1725], ["N", 0.3333, 0.6667, 0.1725], ["N", 0.3333, 0.1667, 0.1725], ["N", 0.5, 0.5, 0.1725], ["N", 0.6667, 0.8333, 0.1725], ["N", 0.5, 0.0, 0.1725], ["N", 0.6667, 0.3333, 0.1725], ["N", 0.8333, 0.6667, 0.1725], ["N", 0.8333, 0.1667, 0.1725], ["Ga", 0.0, 0.5, 0.2125], ["Ga", 0.1667, 0.8333, 0.2125], ["Ga", 0.0, 0.0, 0.2125], ["Ga", 0.1667, 0.3333, 0.2125], ["Ga", 0.3333, 0.6667, 0.2125], ["Ga", 0.3333, 0.1667, 0.2125], ["Ga", 0.5, 0.5, 0.2125], ["Ga", 0.6667, 0.8333, 0.2125], ["Ga", 0.5, 0.0, 0.2125], ["Ga", 0.6667, 0.3333, 0.2125], ["Ga", 0.8333, 0.6667, 0.2125], ["Ga", 0.8333, 0.1667, 0.2125], ["N", 0.1667, 0.6667, 0.2256], ["N", 0.3333, 1.0, 0.2256], ["N", 0.1667, 0.1667, 0.2256], ["N", 0.3333, 0.5, 0.2256], ["N", 0.5, 0.8333, 0.2256], ["N", 0.5, 0.3333, 0.2256], ["N", 0.6667, 0.6667, 0.2256], ["N", 0.8333, 1.0, 0.2256], ["N", 0.6667, 0.1667, 0.2256], ["N", 0.8333, 0.5, 0.2256], ["N", 0.0, 0.8333, 0.2256], ["N", 1.0, 0.3333, 0.2256], ["H", 0.3333, 1.0, 0.2465], ["H", 0.1667, 0.1667, 0.2465], ["H", 0.3333, 0.5, 0.2465], ["H", 0.5, 0.8333, 0.2465], ["H", 0.6667, 0.6667, 0.2465], ["H", 0.6667, 0.1667, 0.2465], ["H", 0.8333, 0.5, 0.2465], ["H", 0.0, 0.8333, 0.2465], ["H", 1.0, 0.3333, 0.2465], ["N", 0.4223, 0.2042, 0.8526], ["La", 0.6418, 0.3452, 0.6359], ["N", 0.4141, 0.7259, 0.7898], ["La", 0.7902, 0.4216, 0.9462], ["O", 0.6095, 0.0978, 0.7788], ["N", 0.9744, 0.0636, 0.9579], ["O", 0.752, 0.5513, 0.8505], ["La", 0.7752, 0.687, 0.7433], ["N", 0.8233, 0.6147, 0.6157], ["Zr", 0.5996, 0.6567, 0.9323], ["N", 0.3016, 0.7486, 0.7331], ["O", 0.5295, 0.482, 0.9048], ["O", 0.6969, 0.1205, 0.72], ["O", 0.7019, 0.6966, 0.6973], ["La", 0.1764, 0.047, 0.6384], ["N", 0.32, 0.5174, 0.7001], ["N", 0.1024, 0.7218, 0.7956], ["O", 0.7749, 0.8151, 0.9131], ["La", 0.841, 0.768, 0.8693], ["La", 0.3408, 0.4848, 0.8769], ["O", 0.469, 0.6685, 0.8472], ["O", 0.204, 0.6045, 0.8779], ["N", 0.458, 0.6927, 0.9144], ["La", 0.1071, 0.9175, 0.7066], ["O", 0.5945, 0.3371, 0.8009], ["O", 0.8057, 0.4733, 0.7473], ["La", 0.0108, 0.881, 0.9367], ["O", 0.5544, 0.5063, 0.6484], ["Zr", 0.2915, 0.6809, 0.6919], ["La", 0.3405, 0.3058, 0.9354], ["O", 0.2042, 0.8517, 0.9583], ["O", 0.3894, 0.9041, 0.8451], ["O", 0.6186, 0.115, 0.6421], ["O", 0.3733, 0.9086, 0.906], ["O", 0.0322, 0.8124, 0.8933], ["O", 0.9921, 0.3397, 0.7389], ["La", 0.737, 0.9318, 0.7009], ["La", 0.5748, 0.286, 0.7549], ["La", 0.6416, 0.7973, 0.8081], ["O", 0.7966, 0.716, 0.7937], ["O", 0.2432, 0.2478, 0.6684], ["La", 0.4346, 0.6418, 0.7481], ["O", 0.2488, 0.0736, 0.9154], ["La", 0.5226, 0.855, 0.8763], ["O", 0.9946, 0.4664, 0.8315], ["O", 0.8189, 0.2126, 0.9648], ["O", 0.5601, 0.2284, 0.9246], ["La", 0.2413, 0.9771, 0.8715], ["La", 0.7349, 0.0071, 0.9386], ["O", 0.3804, 0.1915, 0.6136], ["La", 0.4925, 0.065, 0.6933], ["La", 0.9672, 0.3984, 0.877], ["O", 0.6474, 0.8003, 0.9642], ["La", 0.9504, 0.1192, 0.841], ["O", 0.0189, 0.7867, 0.7448], ["O", 0.8478, 0.4695, 0.9033], ["N", 0.97, 0.0221, 0.7221], ["O", 0.7339, 0.2316, 0.8565], ["La", 0.322, 0.4727, 0.6398], ["O", 0.1892, 0.312, 0.8428], ["N", 0.4928, 0.677, 0.603], ["La", 0.3563, 0.2793, 0.8166], ["O", 0.8705, 0.408, 0.6542], ["La", 0.8484, 0.3629, 0.7009], ["O", 0.5359, 0.4789, 0.7444], ["La", 0.5082, 0.4615, 0.6945], ["O", 0.033, 0.962, 0.8421], ["N", 0.0314, 0.4855, 0.9567], ["O", 0.2943, 0.073, 0.7944], ["Zr", 0.3987, 0.0411, 0.9377], ["O", 0.2466, 0.6413, 0.6484], ["La", 0.2364, 0.6601, 0.8261], ["O", 0.7392, 0.9146, 0.8524], ["O", 0.6162, 0.3195, 0.6878], ["O", 0.0633, 0.61, 0.6963], ["O", 0.3581, 0.1583, 0.9662], ["O", 0.1936, 0.8477, 0.6143], ["La", 0.887, 0.2204, 0.6347], ["O", 0.208, 0.3486, 0.9662], ["La", 0.5593, 0.1261, 0.8251], ["La", 0.8384, 0.5216, 0.811], ["O", 0.9108, 0.1937, 0.68], ["O", 0.5162, 0.4942, 0.9621], ["O", 0.1307, 0.3365, 0.6124], ["O", 0.6673, 0.8368, 0.7487], ["O", 0.8704, 0.0362, 0.7998], ["La", 0.2353, 0.6673, 0.925], ["O", 0.9511, 0.9803, 0.6156], ["O", 0.8931, 0.2022, 0.9113], ["O", 0.2807, 0.946, 0.6687], ["O", 0.8377, 0.6548, 0.9592], ["N", 0.8177, 0.3212, 0.5979], ["La", 0.0634, 0.5965, 0.7492], ["O", 0.176, 0.3917, 0.9134], ["N", 0.493, 0.8474, 0.6785], ["O", 0.5195, 0.9925, 0.9626], ["La", 0.0328, 0.6557, 0.6461], ["La", 0.4276, 0.8803, 0.6354], ["La", 0.3678, 0.9146, 0.7686], ["O", 0.3786, 0.0797, 0.7325], ["La", 0.8228, 0.1167, 0.7589], ["O", 0.9783, 0.827, 0.6641], ["La", 0.6204, 0.3512, 0.8807], ["La", 0.1077, 0.2573, 0.7057], ["Zr", 0.0282, 0.2952, 0.9442], ["La", 0.7612, 0.7431, 0.6406], ["La", 0.0511, 0.899, 0.7929]]}, "structure_after_r2scan": {"lattice_angstrom": [[9.567, 5.524, 0.0], [-9.567, 5.524, 0.0], [0.0, 0.0, 48.879]], "sites_fractional": [["Ga", 0.9796, 0.4765, 0.5742], ["Ga", 0.1632, 0.8293, 0.5768], ["Ga", 0.9852, 0.9943, 0.5777], ["Ga", 0.1584, 0.3264, 0.5746], ["Ga", 0.3436, 0.6602, 0.5753], ["Ga", 0.3416, 0.1749, 0.5765], ["Ga", 0.5051, 0.521, 0.575], ["Ga", 0.645, 0.8182, 0.5749], ["Ga", 0.4926, 0.0004, 0.5648], ["Ga", 0.6868, 0.3406, 0.5718], ["Ga", 0.8341, 0.6594, 0.5773], ["Ga", 0.8247, 0.1797, 0.5712], ["N", 0.1646, 0.6563, 0.5651], ["N", 0.3257, 0.0006, 0.561], ["N", 0.1637, 0.1602, 0.5634], ["N", 0.3278, 0.49, 0.5604], ["N", 0.492, 0.8339, 0.5588], ["N", 0.5109, 0.3458, 0.5637], ["N", 0.675, 0.6724, 0.5604], ["N", 0.8182, 0.9992, 0.5637], ["N", 0.6549, 0.1636, 0.5569], ["N", 0.8395, 0.5091, 0.5577], ["N", 0.9977, 0.8331, 0.563], ["N", 0.0016, 0.3281, 0.558], ["Ga", 0.1659, 0.6645, 0.523], ["Ga", 0.329, 0.0, 0.5205], ["Ga", 0.1654, 0.1653, 0.5226], ["Ga", 0.3321, 0.4978, 0.5209], ["Ga", 0.4996, 0.8318, 0.5193], ["Ga", 0.5017, 0.3359, 0.5224], ["Ga", 0.669, 0.6668, 0.5211], ["Ga", 0.8316, 0.9994, 0.5223], ["Ga", 0.6669, 0.1677, 0.5182], ["Ga", 0.8349, 0.5027, 0.5196], ["Ga", 0.9986, 0.8327, 0.5228], ["Ga", 0.0017, 0.3341, 0.5196], ["N", 0.0, 0.5, 0.5078], ["N", 0.1667, 0.8333, 0.5078], ["N", 0.0, 0.0, 0.5078], ["N", 0.1667, 0.3333, 0.5078], ["N", 0.3333, 0.6667, 0.5078], ["N", 0.3333, 0.1667, 0.5078], ["N", 0.5, 0.5, 0.5078], ["N", 0.6667, 0.8333, 0.5078], ["N", 0.5, 0.0, 0.5078], ["N", 0.6667, 0.3333, 0.5078], ["N", 0.8333, 0.6667, 0.5078], ["N", 0.8333, 0.1667, 0.5078], ["Ga", 0.0, 0.5, 0.4678], ["Ga", 0.1667, 0.8333, 0.4678], ["Ga", 0.0, 0.0, 0.4678], ["Ga", 0.1667, 0.3333, 0.4678], ["Ga", 0.3333, 0.6667, 0.4678], ["Ga", 0.3333, 0.1667, 0.4678], ["Ga", 0.5, 0.5, 0.4678], ["Ga", 0.6667, 0.8333, 0.4678], ["Ga", 0.5, 0.0, 0.4678], ["Ga", 0.6667, 0.3333, 0.4678], ["Ga", 0.8333, 0.6667, 0.4678], ["Ga", 0.8333, 0.1667, 0.4678], ["N", 0.1667, 0.6667, 0.4547], ["N", 0.3333, 1.0, 0.4547], ["N", 0.1667, 0.1667, 0.4547], ["N", 0.3333, 0.5, 0.4547], ["N", 0.5, 0.8333, 0.4547], ["N", 0.5, 0.3333, 0.4547], ["N", 0.6667, 0.6667, 0.4547], ["N", 0.8333, 1.0, 0.4547], ["N", 0.6667, 0.1667, 0.4547], ["N", 0.8333, 0.5, 0.4547], ["N", 0.0, 0.8333, 0.4547], ["N", 1.0, 0.3333, 0.4547], ["Ga", 0.1667, 0.6667, 0.4146], ["Ga", 0.3333, 1.0, 0.4146], ["Ga", 0.1667, 0.1667, 0.4146], ["Ga", 0.3333, 0.5, 0.4146], ["Ga", 0.5, 0.8333, 0.4146], ["Ga", 0.5, 0.3333, 0.4146], ["Ga", 0.6667, 0.6667, 0.4146], ["Ga", 0.8333, 1.0, 0.4146], ["Ga", 0.6667, 0.1667, 0.4146], ["Ga", 0.8333, 0.5, 0.4146], ["Ga", 0.0, 0.8333, 0.4146], ["Ga", 1.0, 0.3333, 0.4146], ["N", 0.0, 0.5, 0.4015], ["N", 0.1667, 0.8333, 0.4015], ["N", 0.0, 0.0, 0.4015], ["N", 0.1667, 0.3333, 0.4015], ["N", 0.3333, 0.6667, 0.4015], ["N", 0.3333, 0.1667, 0.4015], ["N", 0.5, 0.5, 0.4015], ["N", 0.6667, 0.8333, 0.4015], ["N", 0.5, 0.0, 0.4015], ["N", 0.6667, 0.3333, 0.4015], ["N", 0.8333, 0.6667, 0.4015], ["N", 0.8333, 0.1667, 0.4015], ["Ga", 0.0, 0.5, 0.3615], ["Ga", 0.1667, 0.8333, 0.3615], ["Ga", 0.0, 0.0, 0.3615], ["Ga", 0.1667, 0.3333, 0.3615], ["Ga", 0.3333, 0.6667, 0.3615], ["Ga", 0.3333, 0.1667, 0.3615], ["Ga", 0.5, 0.5, 0.3615], ["Ga", 0.6667, 0.8333, 0.3615], ["Ga", 0.5, 0.0, 0.3615], ["Ga", 0.6667, 0.3333, 0.3615], ["Ga", 0.8333, 0.6667, 0.3615], ["Ga", 0.8333, 0.1667, 0.3615], ["N", 0.1667, 0.6667, 0.3484], ["N", 0.3333, 1.0, 0.3484], ["N", 0.1667, 0.1667, 0.3484], ["N", 0.3333, 0.5, 0.3484], ["N", 0.5, 0.8333, 0.3484], ["N", 0.5, 0.3333, 0.3484], ["N", 0.6667, 0.6667, 0.3484], ["N", 0.8333, 1.0, 0.3484], ["N", 0.6667, 0.1667, 0.3484], ["N", 0.8333, 0.5, 0.3484], ["N", 0.0, 0.8333, 0.3484], ["N", 1.0, 0.3333, 0.3484], ["H", 0.3333, 1.0, 0.3275], ["H", 0.1667, 0.1667, 0.3275], ["H", 0.3333, 0.5, 0.3275], ["H", 0.5, 0.8333, 0.3275], ["H", 0.6667, 0.6667, 0.3275], ["H", 0.6667, 0.1667, 0.3275], ["H", 0.8333, 0.5, 0.3275], ["H", 0.0, 0.8333, 0.3275], ["H", 1.0, 0.3333, 0.3275], ["Ga", 0.0134, 0.4976, 0.995], ["Ga", 0.173, 0.839, 0.9962], ["Ga", 0.9973, 0.0195, 0.9948], ["Ga", 0.1755, 0.3346, 0.0023], ["Ga", 0.3361, 0.6681, 0.0068], ["Ga", 0.333, 0.1623, 0.0025], ["Ga", 0.5072, 0.5033, 0.9991], ["Ga", 0.6683, 0.8289, 0.0007], ["Ga", 0.5017, 0.9989, 0.9997], ["Ga", 0.6659, 0.3329, 0.0094], ["Ga", 0.8373, 0.67, 0.9969], ["Ga", 0.8337, 0.1722, 0.0009], ["N", 0.1674, 0.6688, 0.0118], ["N", 0.3358, 0.9957, 0.0138], ["N", 0.1678, 0.165, 0.0141], ["N", 0.3423, 0.5046, 0.0141], ["N", 0.5032, 0.8342, 0.0139], ["N", 0.4995, 0.3352, 0.0145], ["N", 0.6728, 0.6651, 0.0135], ["N", 0.829, 0.0022, 0.0131], ["N", 0.6642, 0.1649, 0.0148], ["N", 0.8405, 0.5003, 0.0112], ["N", 0.0041, 0.8421, 0.0093], ["N", 0.0061, 0.3348, 0.0136], ["Ga", 0.1645, 0.6674, 0.0527], ["Ga", 0.333, 0.9981, 0.053], ["Ga", 0.1649, 0.1647, 0.0532], ["Ga", 0.3346, 0.4993, 0.054], ["Ga", 0.5022, 0.8351, 0.0538], ["Ga", 0.4976, 0.3337, 0.0543], ["Ga", 0.6681, 0.6664, 0.0528], ["Ga", 0.834, 0.0003, 0.0526], ["Ga", 0.6663, 0.1639, 0.0544], ["Ga", 0.8379, 0.504, 0.0526], ["Ga", 0.0012, 0.8365, 0.0505], ["Ga", 0.0006, 0.334, 0.0529], ["N", 0.0, 0.5, 0.0662], ["N", 0.1667, 0.8333, 0.0662], ["N", 0.0, 0.0, 0.0662], ["N", 0.1667, 0.3333, 0.0662], ["N", 0.3333, 0.6667, 0.0662], ["N", 0.3333, 0.1667, 0.0662], ["N", 0.5, 0.5, 0.0662], ["N", 0.6667, 0.8333, 0.0662], ["N", 0.5, 0.0, 0.0662], ["N", 0.6667, 0.3333, 0.0662], ["N", 0.8333, 0.6667, 0.0662], ["N", 0.8333, 0.1667, 0.0662], ["Ga", 0.0, 0.5, 0.1063], ["Ga", 0.1667, 0.8333, 0.1063], ["Ga", 0.0, 0.0, 0.1063], ["Ga", 0.1667, 0.3333, 0.1063], ["Ga", 0.3333, 0.6667, 0.1063], ["Ga", 0.3333, 0.1667, 0.1063], ["Ga", 0.5, 0.5, 0.1063], ["Ga", 0.6667, 0.8333, 0.1063], ["Ga", 0.5, 0.0, 0.1063], ["Ga", 0.6667, 0.3333, 0.1063], ["Ga", 0.8333, 0.6667, 0.1063], ["Ga", 0.8333, 0.1667, 0.1063], ["N", 0.1667, 0.6667, 0.1194], ["N", 0.3333, 1.0, 0.1194], ["N", 0.1667, 0.1667, 0.1194], ["N", 0.3333, 0.5, 0.1194], ["N", 0.5, 0.8333, 0.1194], ["N", 0.5, 0.3333, 0.1194], ["N", 0.6667, 0.6667, 0.1194], ["N", 0.8333, 1.0, 0.1194], ["N", 0.6667, 0.1667, 0.1194], ["N", 0.8333, 0.5, 0.1194], ["N", 0.0, 0.8333, 0.1194], ["N", 1.0, 0.3333, 0.1194], ["Ga", 0.1667, 0.6667, 0.1594], ["Ga", 0.3333, 1.0, 0.1594], ["Ga", 0.1667, 0.1667, 0.1594], ["Ga", 0.3333, 0.5, 0.1594], ["Ga", 0.5, 0.8333, 0.1594], ["Ga", 0.5, 0.3333, 0.1594], ["Ga", 0.6667, 0.6667, 0.1594], ["Ga", 0.8333, 1.0, 0.1594], ["Ga", 0.6667, 0.1667, 0.1594], ["Ga", 0.8333, 0.5, 0.1594], ["Ga", 0.0, 0.8333, 0.1594], ["Ga", 1.0, 0.3333, 0.1594], ["N", 0.0, 0.5, 0.1725], ["N", 0.1667, 0.8333, 0.1725], ["N", 0.0, 0.0, 0.1725], ["N", 0.1667, 0.3333, 0.1725], ["N", 0.3333, 0.6667, 0.1725], ["N", 0.3333, 0.1667, 0.1725], ["N", 0.5, 0.5, 0.1725], ["N", 0.6667, 0.8333, 0.1725], ["N", 0.5, 0.0, 0.1725], ["N", 0.6667, 0.3333, 0.1725], ["N", 0.8333, 0.6667, 0.1725], ["N", 0.8333, 0.1667, 0.1725], ["Ga", 0.0, 0.5, 0.2125], ["Ga", 0.1667, 0.8333, 0.2125], ["Ga", 0.0, 0.0, 0.2125], ["Ga", 0.1667, 0.3333, 0.2125], ["Ga", 0.3333, 0.6667, 0.2125], ["Ga", 0.3333, 0.1667, 0.2125], ["Ga", 0.5, 0.5, 0.2125], ["Ga", 0.6667, 0.8333, 0.2125], ["Ga", 0.5, 0.0, 0.2125], ["Ga", 0.6667, 0.3333, 0.2125], ["Ga", 0.8333, 0.6667, 0.2125], ["Ga", 0.8333, 0.1667, 0.2125], ["N", 0.1667, 0.6667, 0.2256], ["N", 0.3333, 1.0, 0.2256], ["N", 0.1667, 0.1667, 0.2256], ["N", 0.3333, 0.5, 0.2256], ["N", 0.5, 0.8333, 0.2256], ["N", 0.5, 0.3333, 0.2256], ["N", 0.6667, 0.6667, 0.2256], ["N", 0.8333, 1.0, 0.2256], ["N", 0.6667, 0.1667, 0.2256], ["N", 0.8333, 0.5, 0.2256], ["N", 0.0, 0.8333, 0.2256], ["N", 1.0, 0.3333, 0.2256], ["H", 0.3333, 1.0, 0.2465], ["H", 0.1667, 0.1667, 0.2465], ["H", 0.3333, 0.5, 0.2465], ["H", 0.5, 0.8333, 0.2465], ["H", 0.6667, 0.6667, 0.2465], ["H", 0.6667, 0.1667, 0.2465], ["H", 0.8333, 0.5, 0.2465], ["H", 0.0, 0.8333, 0.2465], ["H", 1.0, 0.3333, 0.2465], ["N", 0.4151, 0.2018, 0.8535], ["La", 0.6353, 0.3338, 0.6363], ["N", 0.4067, 0.7172, 0.7891], ["La", 0.7858, 0.4188, 0.9458], ["O", 0.6093, 0.0865, 0.78], ["N", 0.9746, 0.0647, 0.9579], ["O", 0.7567, 0.5521, 0.8518], ["La", 0.7676, 0.6742, 0.7445], ["N", 0.8129, 0.6061, 0.6146], ["Zr", 0.5941, 0.6545, 0.9318], ["N", 0.299, 0.7454, 0.7322], ["O", 0.526, 0.4817, 0.9051], ["O", 0.6929, 0.1145, 0.7195], ["O", 0.6928, 0.6839, 0.6983], ["La", 0.1717, 0.0416, 0.6388], ["N", 0.3133, 0.5101, 0.6979], ["N", 0.0909, 0.7075, 0.7963], ["O", 0.7666, 0.8137, 0.9124], ["La", 0.8356, 0.7708, 0.8681], ["La", 0.3366, 0.479, 0.8763], ["O", 0.47, 0.6632, 0.8474], ["O", 0.1976, 0.5989, 0.8773], ["N", 0.4512, 0.6904, 0.9149], ["La", 0.0933, 0.8968, 0.706], ["O", 0.5892, 0.3298, 0.8014], ["O", 0.8008, 0.4646, 0.7467], ["La", 0.0072, 0.8784, 0.936], ["O", 0.5497, 0.4973, 0.6486], ["Zr", 0.2834, 0.6733, 0.6914], ["La", 0.3378, 0.3025, 0.9349], ["O", 0.2004, 0.8507, 0.9585], ["O", 0.3818, 0.8952, 0.8447], ["O", 0.6233, 0.1045, 0.6385], ["O", 0.3701, 0.9072, 0.906], ["O", 0.0246, 0.8114, 0.8932], ["O", 0.99, 0.3312, 0.7384], ["La", 0.7352, 0.9206, 0.7002], ["La", 0.5703, 0.2776, 0.7556], ["La", 0.636, 0.7945, 0.8071], ["O", 0.7891, 0.7069, 0.7948], ["O", 0.2405, 0.2426, 0.6678], ["La", 0.4302, 0.6374, 0.7472], ["O", 0.2441, 0.0704, 0.9159], ["La", 0.5172, 0.8499, 0.8756], ["O", 0.9879, 0.4477, 0.8308], ["O", 0.8164, 0.2088, 0.9649], ["O", 0.5551, 0.2275, 0.9252], ["La", 0.2365, 0.9718, 0.8709], ["La", 0.7278, 0.0036, 0.9376], ["O", 0.3761, 0.1875, 0.6133], ["La", 0.4831, 0.051, 0.6948], ["La", 0.9605, 0.386, 0.8765], ["O", 0.648, 0.8004, 0.9642], ["La", 0.9533, 0.1189, 0.8383], ["O", 0.0132, 0.7771, 0.7457], ["O", 0.8472, 0.4633, 0.9039], ["N", 0.9641, 0.0107, 0.7195], ["O", 0.7239, 0.232, 0.8573], ["La", 0.3162, 0.4647, 0.6411], ["O", 0.188, 0.3161, 0.842], ["N", 0.4959, 0.677, 0.6026], ["La", 0.3502, 0.271, 0.8165], ["O", 0.864, 0.4028, 0.6541], ["La", 0.8441, 0.3548, 0.7009], ["O", 0.5267, 0.4671, 0.7443], ["La", 0.5024, 0.4497, 0.695], ["O", 0.0328, 0.9604, 0.842], ["N", 0.0306, 0.4826, 0.9569], ["O", 0.292, 0.0643, 0.7951], ["Zr", 0.3937, 0.0384, 0.9374], ["O", 0.2395, 0.6331, 0.6476], ["La", 0.2281, 0.6462, 0.8255], ["O", 0.7343, 0.9209, 0.8501], ["O", 0.6067, 0.3042, 0.6868], ["O", 0.0587, 0.6106, 0.6956], ["O", 0.3544, 0.1568, 0.9663], ["O", 0.1885, 0.8439, 0.6138], ["La", 0.884, 0.2146, 0.6348], ["O", 0.2075, 0.3481, 0.966], ["La", 0.5534, 0.1188, 0.8256], ["La", 0.8343, 0.5132, 0.812], ["O", 0.9149, 0.1963, 0.6796], ["O", 0.5169, 0.4927, 0.9621], ["O", 0.131, 0.3325, 0.6118], ["O", 0.6651, 0.8316, 0.7492], ["O", 0.8872, 0.0314, 0.7971], ["La", 0.225, 0.6611, 0.9236], ["O", 0.9498, 0.9829, 0.6149], ["O", 0.8883, 0.1952, 0.9117], ["O", 0.2732, 0.94, 0.6688], ["O", 0.838, 0.6535, 0.9595], ["N", 0.8215, 0.3224, 0.5975], ["La", 0.0598, 0.5902, 0.7498], ["O", 0.1693, 0.3854, 0.9131], ["N", 0.4879, 0.84, 0.6774], ["O", 0.516, 0.9915, 0.9626], ["La", 0.0279, 0.6487, 0.6458], ["La", 0.4259, 0.8717, 0.635], ["La", 0.3632, 0.9072, 0.7691], ["O", 0.3795, 0.0755, 0.7337], ["La", 0.8177, 0.1059, 0.7582], ["O", 0.9687, 0.8162, 0.6628], ["La", 0.6168, 0.3507, 0.8806], ["La", 0.1065, 0.2498, 0.7062], ["Zr", 0.0248, 0.2899, 0.9442], ["La", 0.7483, 0.729, 0.6404], ["La", 0.0436, 0.8905, 0.7929]]}, "definitions": "The barrier for holes is the channel's valence edge less the insulator's, and that for electrons is the insulator's conduction edge less the channel's. By our own rule, the glass's valence edge passes over one filled level for every 20 anions, which in oxides usually puts it 0.2 to 0.7 eV under the highest, and with nitrogen can put it further. Its conduction edge passes over up to as many empty levels that are spread over fewer than ten atoms.", "run_times": ["r²SCAN and HSE06 on the channel's crystal (4 atoms): 11 s on 16 vCPUs (Intel Xeon).", "melt, quench and vibrations of the glass with PET-MAD, 6 runs (94 atoms): 1,153 to 1,709 s each on 4 vCPUs (AMD EPYC).", "r²SCAN relaxation of the glass in the DFT code, 6 runs (94 atoms): 310 to 923 s each on 16 vCPUs (Intel Xeon).", "levels of the glass in the DFT code, once with HSE06 and twice with dielectric-dependent PBE0, 6 runs (94 atoms): 392 to 579 s each on 16 vCPUs (Intel Xeon).", "melt and quench of the insulator on the channel with PET-MAD, 10 runs (275 atoms): 778 to 1,650 s each on 16 vCPUs (AMD EPYC, Intel Xeon).", "r²SCAN relaxation of the stack in the DFT code, 10 runs (365 atoms): 653 to 1,180 s each on 16 vCPUs (AMD EPYC, Intel Xeon)."]}